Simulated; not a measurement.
{"material": "amorphous Sr₀.₉Mg₀.₁O₁ on GaN", "family": "amorphous insulators on GaN and silicon carbide", "design": {"channel": "GaN", "host": "Sr", "guest": "Mg", "share": 0.1, "nitrogen": 0}, "what": "band alignment of amorphous Sr₀.₉Mg₀.₁O₁ on GaN(0001)", "method": "The line-up is the mean of 9 stacks in r²SCAN, and the insulator's edges are the median of 5 vibrating cells in dielectric-dependent PBE0. All were quenched with the learned potential PET-MAD. The channel's edges are HSE06's, with spin–orbit coupling. The code is our DFT code, but for the channel's lattice and spin–orbit shift and the permittivity, which are VASP's. The interfaces are abrupt, with no interlayer. A stack has a gap if r²SCAN gives it over 0.3 eV at its one k-point. The others are averaged in, and the barriers are unsound if they are the majority. VASP is version 6.6.1, in our patched build r9 for the channel, and our patched build r10 for the permittivity. Stacks and cells of the glass are tested by their structures, with limits of our own, and those that fail are left out of the means. A stack fails if no chain of bonds leads through its insulator, if it holds a molecule of N₂, or if it partly crystallised. A cell of the glass fails for either of the last two reasons, and also counts as partly crystallised if neighbouring cations' bond-order vectors q₆ overlap by over 0.5 on average. One with a bond between two anions is also run in r²SCAN on 2×2×2 k-points, and fails unless it has a gap of at least 0.5 eV there. Any that fail several tests are counted under only one. The method's own check against measurements was made without these tests. PET-MAD gives forces in two ways, as the gradient of its energy and by a quicker direct prediction, which needn't agree with it. The glass alone was quenched with the gradient. The stacks, and the glasses in the method's own check against measurements, were quenched with the direct forces. On average, the middles of the stacks' films are 85% as dense as the glass. The optical permittivity is from r²SCAN in VASP.", "check_against_measurements": {"summary": "Barriers for holes were compared with 18 photoemission values from three groups, mostly of simple oxides on GaN. A change of insulator within one group's values was 0.63 eV off, against 1.03 eV for predicting no change, but among the metal oxides alone it was hardly better than predicting no change. Barriers for electrons failed the same check (1.6 eV off, no better than no change), and oxynitrides, the interface's own dipole and the other properties are unchecked.", "properties": {"barrier for holes": {"bar": "missed, with an error in a change of 0.63 eV, where 0.5 was allowed and predicting no change gives 1.03", "least_change_taken_as_resolved": "0.65 eV"}}, "failed": {"barrier for electrons": "an error in a change of 1.63 eV, against a bar of 0.50 and 1.60 for predicting no change"}}, "known_limit": "Against 12 measured cases on GaN and SiC, ten of this method's conduction edges were within about 0.8 eV, as often high as low. MgO's was about 3 eV too low, and that of an oxide of Al and Ti 1.5 eV too high. So a change in the barrier for electrons between insulators was no better than predicting none.", "caveats": ["By our own rule, a cell is partly crystallised if its cations' strongest Bragg peak is over half a perfect crystal's. Glassy ones have 0.15 to 0.4 of it, and some lie between.", "The hybrid's gaps of these glasses can miss those of real films by about 2 eV either way. Silica's is 9.9 eV against a measured 8.9 (Afanas'ev and Stesmans, 2000), and MgO's barriers on GaN are 2.3 eV for holes and 0.1 for electrons, against a measured 1.2 and 2.8 (Supardan and colleagues, 2019)."], "percent_of_stacks_with_a_gap": 100.0, "channel_gap_ev": 3.154, "values": {"electron_barrier_ev": 1.152, "hole_barrier_ev": 0.26, "insulator_gap_ev": 4.566, "density_g_cm3": 4.232, "optical_permittivity": 3.309}, "standard_errors_of_sampling": {"electron_barrier_ev": 0.14, "hole_barrier_ev": 0.115, "insulator_gap_ev": 0.073, "density_g_cm3": 0.044, "optical_permittivity": 0.022}, "tests_of_the_structures": {"stacks": {"calculated": 10, "passed": 9, "partly_crystallised": 1}, "cells_of_the_glass": {"calculated": 6, "passed": 5, "partly_crystallised": 1}}, "definitions": "The barrier for holes is the channel's valence edge less the insulator's, and that for electrons is the insulator's conduction edge less the channel's. By our own rule, the glass's valence edge passes over one filled level for every 20 anions, which in oxides usually puts it 0.2 to 0.7 eV under the highest, and with nitrogen can put it further. Its conduction edge passes over up to as many empty levels that are spread over fewer than ten atoms.", "run_times": ["r²SCAN and HSE06 on the channel's crystal in our DFT code (4 atoms): 11 s on 16 vCPUs (Intel Xeon).", "melt and quench of the insulator on the channel with PET-MAD, 10 runs (285 atoms): 1,253 to 2,667 s each on 16 vCPUs (AMD EPYC).", "r²SCAN relaxation of the stack in our DFT code, 10 runs (375 atoms): 675 to 1,711 s each on 16 vCPUs (Intel Xeon).", "melt, quench and vibrations of the glass with PET-MAD, on its energy's gradient, 6 runs (102 atoms): 2,313 to 3,398 s each on 4 vCPUs (AMD EPYC).", "r²SCAN relaxation of the glass in our DFT code, 6 runs (102 atoms): 207 to 859 s each on 16 vCPUs (Intel Xeon).", "levels of the glass in our DFT code, once with HSE06 and twice with dielectric-dependent PBE0, 6 runs (102 atoms): 410 to 645 s each on 16 vCPUs (Intel Xeon)."]}